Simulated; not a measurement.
{"formula": "Rb2SrV4O12", "space_group": "P4/nbm", "property": "orbital make-up of the electronic states", "method": {"name": "r²SCAN, with Löwdin's projections of the states", "program": "our DFT code", "known_error": "In our tests on 61 crystals, our DFT code and VASP agreed within 0.05 eV on a centre and 1 point on a share nine times in ten, but another choice of orbitals often changes a share by 10 to 60% of itself, and typically moves a centre by 0.1 eV, or by 0.3 for an early metal's d and 0.7 for a metal's p."}, "notes": ["Our DFT code projects the states on free atoms' orbitals, made orthogonal by Löwdin's method, and our own script averages over energy, so counts and shares are approximate.", "A shell's centre is the mean energy of the middle 80% of its filled states, over all its element's atoms, and its marks are the means around their 10% and 90% points. Its count includes its share of the bonds, so a formally empty shell has one too.", "What a shell has below the lowest energy that is counted, as in the 2s bands of N, O and F, is left out, so its count can be short.", "Energies are from the valence-band top, and states are counted down to −12 eV, or −17 for Rb 4p. A shell may have gaps between its marks, so its centre is a mean and needn't be a level. Weight in a distant band can pull a mark far out, and the centre too.", "The shares of the highest filled and the lowest empty state are means over any states that are degenerate with them. Those within 0.3 eV can differ, since a flatter band nearby can outweigh that state.", "The rest of the states lies in shells that aren't named, such as most elements' outer s, or in no orbital, as between the atoms. Most metals' empty p shells aren't projected on, so their neighbours' counts and shares take in part of that weight.", "The empty d shell of Sr is projected on for the shares, and not for the counts.", "The d shell of Sr is wide enough to take in part of the neighbours' states, so its weight in the filled states can be too high.", "These states are calculated without spin–orbit coupling, which would split Rb 4p.", "The remaining notes are on the crystal's structure and ground state.", "In a chromate or an alkali metal's vanadate, the gap in r²SCAN can be too wide, as four were by 15 to 23% in our tests."], "values": {"filled_shells": {"Rb 4p": {"electrons_per_atom": 6.0, "centre_eV": -8.39, "lower_mark_eV": -8.4, "upper_mark_eV": -8.3}, "V 3d": {"electrons_per_atom": 3.0, "centre_eV": -3.03, "lower_mark_eV": -4.2, "upper_mark_eV": -1.7}, "O 2p": {"electrons_per_atom": 4.8, "centre_eV": -2.0, "lower_mark_eV": -3.8, "upper_mark_eV": -0.4}}, "shares_within_0.3_eV_of_the_valence_band_top_percent": {"O 2p": 98, "V 3d": 1, "the rest": 1}, "shares_within_0.3_eV_of_the_conduction_band_bottom_percent": {"V 3d": 74, "O 2p": 20, "Sr 4d": 1, "the rest": 5}, "shares_of_the_highest_filled_state_percent": {"O 2p": 99, "the rest": 1}, "shares_of_the_lowest_empty_state_percent": {"V 3d": 77, "O 2p": 16, "Sr 4d": 4, "the rest": 3}}, "structure": {"origin_choice": 2, "cell": {"a": 11.063, "c": 5.488}, "sites": [["Rb", "4e", 0, 0, 0], ["Sr", "2a", 0.25, 0.25, 0], ["V", "8l", 0.5284, 0.25, 0.5], ["O", "8m", 0.1217, 0.8783, 0.4322], ["O", "16n", 0.0559, 0.2208, 0.261]], "relaxed_in": "r²SCAN", "starting_structure": "a calculated one from the Materials Project"}, "ground_state": {"method": "r²SCAN", "program": "our DFT code", "energy_above_hull_meV_per_atom": 2, "magnetic_order": "none"}, "notes_on_the_results": {"notes": ["The highest energy at which Rb 4p holds most of the states is −8.33 eV, and the next band begins 4.05 eV above that."]}, "run_times": {"this_property": ["Our DFT code, r²SCAN single point with density of states, 2 runs (38 atoms, 45 k-points, 250-point k-mesh for the density of states): 50 to 54 s each on 16 vCPUs (AMD EPYC).", "Of these, the runs added for the analysis of the shells (methods run: r²SCAN) used 13 vCPU-minutes.", "Of these, the runs added for the analysis of the band edges (methods run: r²SCAN) used 14 vCPU-minutes.", "A calculation may also rest on runs that weren't added for it."]}}